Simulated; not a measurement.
{"formula": "RbK(N3)2", "space_group": "I422", "property": "band gap", "method": {"name": "HSE06, without phonons or spin–orbit coupling, but for the values that name the coupling", "program": "dft", "known_error": "In our tests on crystals other than halides to which it gave 4 to 6 eV, HSE06 missed 14 measured band gaps by 0.4 eV on average, nearly always too narrow, and 28 edges of absorption by as much, either way."}, "notes": ["Coordinates of k are in the reciprocal axes of the conventional cell.", "The remaining notes are on the crystal's structure and ground state.", "r²SCAN makes azides too stable beside N₂. So an azide can seem stable though the real one would release energy by giving off N₂."], "structure": {"cell": {"a": 6.218, "c": 7.269}, "sites": [["Rb", "2a", 0, 0, 0], ["K", "2b", 0, 0, 0.5], ["N", "4d", 0, 0.5, 0.25], ["N", "8j", 0.3662, 0.8662, 0.25]], "relaxed_in": "r²SCAN", "starting_structure": "a calculated one from the Open Quantum Materials Database"}, "values": {"band_gap_eV": 5.53, "gap_type": "direct", "valence_top_at": "zone-boundary point k = (0, 0, 1)", "conduction_bottom_at": "zone-boundary point k = (0, 0, 1)", "least_direct_gap_eV": 5.53, "band_gap_with_spin_orbit_eV": 5.53}, "ground_state": {"method": "r²SCAN", "program": "dft", "energy_above_hull_meV_per_atom": 5, "band_gap_eV": 4.69, "magnetic_order": "none"}, "notes_on_the_results": {"notes": ["Spin–orbit coupling doesn't change the gap in r²SCAN on this structure, and so is taken not to change HSE06's."]}, "run_times": {"this_property": ["HSE06 single point with band energies (8 atoms, 45 k-points, bands at 5 k-points): 12 s on 16 vCPUs (Intel Xeon).", "r²SCAN+SOC single point with band energies (8 atoms, 4×4×4 k-mesh, with a search for the band edges over many further k-points): 7 s on 16 vCPUs (AMD EPYC).", "Together these used 5.1 vCPU-minutes.", "Of these, the runs added for a study of the band edges with spin–orbit coupling (methods run: r²SCAN+SOC) used 1.9 vCPU-minutes.", "A calculation may also rest on runs that weren't added for it."]}}